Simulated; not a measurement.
{"material": "monolayer ZrS₂ on TiN(100)", "family": "contacts to monolayer semiconductors", "design": {"channel": "ZrS2", "contact": "TiN", "face": null}, "system": "monolayer ZrS₂ on TiN(100)", "channel": "ZrS₂", "contact": "TiN", "contact_structure": "rock salt", "contact_face": "(100)", "method": "One unstrained sheet on a slab of the contact, relaxed in r²SCAN+rVV10 by our DFT code, with 0.1 eV of Gaussian smearing, from a structure that the learned potential PET-MAD had chosen and relaxed. The free sheet's HSE06 band edges, with spin–orbit shifts from r²SCAN in VASP, are placed by the electrostatic potential at the sheet's innermost atoms. The values are the cells' weighted mean.", "check_against_measurements": {"summary": "Against published spectra of 18 monolayers on clean conductors (such as those of Bruix et al.), hole barriers were 0.20 eV off (root mean square, and 0.64 at worst), and the change from one channel to another 0.13 eV off, while three monolayer transistors' electron barriers (Xing et al. and Liu et al.) were 0.16 to 0.63 eV under the calculated ones. The change from one contact to another is much less sure: in those spectra it was 0.23 eV off, no better than predicting no change (0.20), and in devices, mostly of thicker flakes that were calculated as one sheet, it was 0.34 eV off against 0.42, a gain that rests on one laboratory's series, with only 5 of 14 large calculated changes measured at half their size or more. One more measured contact gave no result, as its relaxation didn't settle. A later comparison, with one spectrum each of MoSSe, WSSe, PtTe₂, phosphorene, arsenene and PbI₂ (such as that of Sakano et al.), was worse: their hole barriers were 0.38 eV off (0.73 for phosphorene), and a change of channel 0.41 eV, against 0.73 for predicting none. Beyond those, only the dichalcogenides of Mo and W, PtSe₂, InSe and GaSe were compared. The other properties, the metallic compounds and most of the other contacts weren't.", "properties": {"electron barrier": {"bar": "missed, with an error of 0.23 eV in a change of contact in spectra, against 0.20 for predicting no change, though it met the bar in devices and, over all the spectra, for a change of channel", "least_change_taken_as_resolved": "0.45 eV"}, "hole barrier": {"bar": "missed, with an error of 0.23 eV in a change of contact in spectra, against 0.20 for predicting no change, though it met the bar in devices and, over all the spectra, for a change of channel", "least_change_taken_as_resolved": "0.45 eV"}}, "failed": {"a barrier's change between two contacts, against spectra": "an error in a change of 0.23 eV, against a bar of 0.40 and 0.20 for predicting no change, though it beat that against devices"}}, "limits": "This is an ideal, clean and static contact to an undoped sheet, unlike a metal that is evaporated straight onto one. The free sheet's edges are moved rigidly, which leaves out the contact's screening of the gap and the mixing of their states. Barriers read from transistors can be far lower. Only pure Fe, Co and Ni have spin, and no charge density wave is looked for, though a contact's free top layer can relax into one. The sheet can shift one thin slab's work function by up to about 0.3 eV.", "caution": "Some of these results are doubtful; see the notes after them.", "definitions": "The electron barrier is the sheet's conduction edge less the Fermi level, and the hole barrier the Fermi level less its valence edge. The spacing is between the two facing planes of atoms. The work of separation parts the two without letting either relax.", "free_sheet": {"structure": "1T", "lattice_A": [3.678, 3.678], "ionisation_energy_eV": 7.059, "electron_affinity_eV": 5.073}, "values": {"electron_barrier_eV": 0.288, "hole_barrier_eV": 1.698, "work_function_of_slab_underside_eV": 2.917, "vacuum_level_change_on_adding_sheet_eV": 2.323, "rigid_work_of_separation_J_per_m2": 1.045, "spacing_between_outer_planes_A": 2.741}, "cells": [{"contact_thickness": "5 planes", "contact_strains": [0.0447, 0.0053], "area_A2": 140.59, "weight": 0.5, "values": {"electron_barrier_eV": 0.293, "hole_barrier_eV": 1.693, "work_function_of_slab_underside_eV": 2.914, "vacuum_level_change_on_adding_sheet_eV": 2.331, "rigid_work_of_separation_J_per_m2": 1.053, "spacing_between_outer_planes_A": 2.731}, "largest_force_eV_per_A": 0.011, "structure_from_learned_potential": {"cell_A": [[-0.0, 12.741, 0.0], [-11.034, -6.371, 0.0], [0.0, 0.0, 28.28]], "symbols": ["Zr", "S", "S", "Zr", "S", "S", "Zr", "S", "S", "Zr", "S", "S", "Zr", "S", "S", "Zr", "S", "S", "Zr", "S", "S", "Zr", "S", "S", "Zr", "S", "S", "Zr", "S", "S", "Zr", "S", "S", "Zr", "S", "S", "Ti", "Ti", "Ti", "Ti", "Ti", "Ti", "Ti", "Ti", "Ti", "Ti", "Ti", "Ti", "Ti", "Ti", "Ti", "N", "N", "N", "N", "N", "N", "N", "N", "N", "N", "N", "N", "N", "N", "N", "Ti", "Ti", "Ti", "Ti", "Ti", "Ti", "Ti", "Ti", "Ti", "Ti", "Ti", "Ti", "Ti", "Ti", "Ti", "N", "N", "N", "N", "N", "N", "N", "N", "N", "N", "N", "N", "N", "N", "N", "Ti", "Ti", "Ti", "Ti", "Ti", "Ti", "Ti", "Ti", "Ti", "Ti", "Ti", "Ti", "Ti", "Ti", "Ti", "N", "N", "N", "N", "N", "N", "N", "N", "N", "N", "N", "N", "N", "N", "N", "Ti", "Ti", "Ti", "Ti", "Ti", "Ti", "Ti", "Ti", "Ti", "Ti", "Ti", "Ti", "Ti", "Ti", "Ti", "N", "N", "N", "N", "N", "N", "N", "N", "N", "N", "N", "N", "N", "N", "N", "Ti", "Ti", "Ti", "Ti", "Ti", "Ti", "Ti", "Ti", "Ti", "Ti", "Ti", "Ti", "Ti", "Ti", "Ti", "N", "N", "N", "N", "N", "N", "N", "N", "N", "N", "N", "N", "N", "N", "N"], "positions_A": [[-13.558, 2.483, 19.829], [-13.559, 4.604, 21.28], [-11.766, 3.56, 18.351], [-9.884, 2.511, 19.788], [-9.882, 4.631, 21.219], [-8.102, 3.592, 18.252], [-11.755, 5.703, 19.847], [-11.733, 7.869, 21.21], [-9.979, 6.752, 18.295], [-13.553, 8.914, 19.752], [-13.551, 11.033, 21.151], [-11.659, 9.97, 18.238], [-8.084, 5.693, 19.748], [-8.062, 7.791, 21.204], [-6.255, 6.745, 18.233], [-9.872, 8.888, 19.777], [-9.873, 11.005, 21.207], [-7.983, 9.936, 18.335], [-11.674, 12.064, 19.739], [-11.696, 14.151, 21.209], [-9.778, 13.124, 18.283], [-4.364, 5.693, 19.71], [-4.365, 7.752, 21.213], [-2.479, 6.746, 18.232], [-6.196, 8.857, 19.82], [-6.197, 10.976, 21.272], [-4.354, 9.915, 18.382], [-7.996, 12.073, 19.832], [-8.02, 14.227, 21.212], [-6.147, 13.128, 18.362], [-4.357, 12.08, 19.887], [-4.359, 14.271, 21.213], [-2.562, 13.128, 18.368], [-6.204, 15.282, 19.755], [-6.207, 17.402, 21.156], [-4.366, 16.355, 18.21], [0.052, 0.003, 15.358], [-0.039, 4.225, 15.373], [-2.202, 2.101, 15.336], [-4.418, -0.003, 15.336], [-6.646, -2.119, 15.343], [-8.817, -4.24, 15.341], [-0.008, 8.507, 15.343], [-2.23, 6.391, 15.396], [-4.41, 4.216, 15.387], [-6.626, 2.104, 15.336], [-8.882, 0.006, 15.364], [-2.186, 10.625, 15.34], [-4.412, 8.522, 15.346], [-6.589, 6.389, 15.393], [-8.783, 4.23, 15.368], [-6.599, 4.243, 15.433], [-6.616, 8.514, 15.429], [-8.791, 6.371, 15.428], [0.027, 10.63, 15.421], [-2.207, 8.517, 15.431], [-4.408, 6.377, 15.437], [-6.639, -0.009, 15.41], [-8.854, -2.114, 15.422], [0.006, 2.11, 15.423], [-2.192, -0.01, 15.407], [-4.415, -2.1, 15.41], [-8.83, 2.115, 15.424], [-0.029, 6.372, 15.43], [-2.22, 4.242, 15.433], [-4.413, 2.092, 15.423], [-8.828, 6.371, 13.334], [-8.828, -2.124, 13.334], [0.0, 2.124, 13.334], [-2.207, 0.0, 13.334], [-4.414, -2.124, 13.334], [-6.621, 8.494, 13.334], [-8.828, 2.124, 13.334], [0.0, 6.371, 13.334], [-2.207, 4.247, 13.334], [-4.414, 2.124, 13.334], [-6.621, 0.0, 13.334], [-11.034, 4.247, 13.334], [-2.207, 8.494, 13.334], [-4.414, 6.371, 13.334], [-6.621, 4.247, 13.334], [-4.414, 4.247, 13.349], [-4.414, 8.494, 13.349], [-6.621, 6.371, 13.349], [-8.828, 4.247, 13.349], [-11.034, 2.124, 13.349], [-2.207, 6.371, 13.349], [-4.414, 0.0, 13.349], [-6.621, -2.124, 13.349], [-8.828, -4.247, 13.349], [-11.034, -6.371, 13.349], [-2.207, 10.618, 13.349], [-6.621, 2.124, 13.349], [-8.828, 0.0, 13.349], [-11.034, -2.124, 13.349], [-2.207, 2.124, 13.349], [-6.621, 6.371, 11.236], [-6.621, -2.124, 11.236], [-8.828, -4.247, 11.236], [-11.034, -6.371, 11.236], [-2.207, 10.618, 11.236], [-4.414, 8.494, 11.236], [-6.621, 2.124, 11.236], [-8.828, 0.0, 11.236], [-11.034, -2.124, 11.236], [-2.207, 2.124, 11.236], [-4.414, 0.0, 11.236], [-8.828, 4.247, 11.236], [0.0, 8.494, 11.236], [-2.207, 6.371, 11.236], [-4.414, 4.247, 11.236], [-2.207, 4.247, 11.233], [-2.207, 8.494, 11.233], [-4.414, 6.371, 11.233], [-6.621, 4.247, 11.233], [-8.828, 2.124, 11.233], [-11.034, 0.0, 11.233], [-2.207, 0.0, 11.233], [-4.414, -2.124, 11.233], [-6.621, 8.494, 11.233], [-8.828, 6.371, 11.233], [0.0, 10.618, 11.233], [-4.414, 2.124, 11.233], [-6.621, 0.0, 11.233], [-8.828, -2.124, 11.233], [0.0, 2.124, 11.233], [-4.414, 6.371, 9.143], [-4.414, -2.124, 9.143], [-6.621, 8.494, 9.143], [-8.828, 6.371, 9.143], [0.0, 10.618, 9.143], [-2.207, 8.494, 9.143], [-4.414, 2.124, 9.143], [-6.621, 0.0, 9.143], [-8.828, -2.124, 9.143], [0.0, 2.124, 9.143], [-2.207, 0.0, 9.143], [-6.621, 4.247, 9.143], [-8.828, 2.124, 9.143], [0.0, 6.371, 9.143], [-2.207, 4.247, 9.143], [0.0, 4.247, 9.129], [0.0, 8.494, 9.129], [-2.207, 6.371, 9.129], [-4.414, 4.247, 9.129], [-6.621, 2.124, 9.129], [-8.828, 0.0, 9.129], [0.0, 0.0, 9.129], [-2.207, 10.618, 9.129], [-4.414, 8.494, 9.129], [-6.621, 6.371, 9.129], [-8.828, 4.247, 9.129], [-2.207, 2.124, 9.129], [-4.414, 0.0, 9.129], [-6.621, -2.124, 9.129], [-8.828, -4.247, 9.129], [-2.207, 6.371, 7.161], [-2.207, 10.618, 7.161], [-4.414, 8.494, 7.161], [-6.621, 6.371, 7.161], [-8.828, 4.247, 7.161], [0.0, 8.494, 7.161], [-2.207, 2.124, 7.161], [-4.414, 0.0, 7.161], [-6.621, -2.124, 7.161], [-8.828, -4.247, 7.161], [0.0, 0.0, 7.161], [-4.414, 4.247, 7.161], [-6.621, 2.124, 7.161], [-8.828, 0.0, 7.161], [0.0, 4.247, 7.161], [-8.828, -2.124, 7.0], [-8.828, 2.124, 7.0], [0.0, 6.371, 7.0], [-2.207, 4.247, 7.0], [-4.414, 2.124, 7.0], [-6.621, 0.0, 7.0], [-8.828, 6.371, 7.0], [0.0, 10.618, 7.0], [-2.207, 8.494, 7.0], [-4.414, 6.371, 7.0], [-6.621, 4.247, 7.0], [0.0, 2.124, 7.0], [-2.207, 0.0, 7.0], [-4.414, -2.124, 7.0], [-6.621, 8.494, 7.0]]}, "structure_after_dft": {"cell_A": [[-0.0, 12.741, 0.0], [-11.034, -6.371, 0.0], [0.0, 0.0, 28.28]], "symbols": ["Zr", "S", "S", "Zr", "S", "S", "Zr", "S", "S", "Zr", "S", "S", "Zr", "S", "S", "Zr", "S", "S", "Zr", "S", "S", "Zr", "S", "S", "Zr", "S", "S", "Zr", "S", "S", "Zr", "S", "S", "Zr", "S", "S", "Ti", "Ti", "Ti", "Ti", "Ti", "Ti", "Ti", "Ti", "Ti", "Ti", "Ti", "Ti", "Ti", "Ti", "Ti", "N", "N", "N", "N", "N", "N", "N", "N", "N", "N", "N", "N", "N", "N", "N", "Ti", "Ti", "Ti", "Ti", "Ti", "Ti", "Ti", "Ti", "Ti", "Ti", "Ti", "Ti", "Ti", "Ti", "Ti", "N", "N", "N", "N", "N", "N", "N", "N", "N", "N", "N", "N", "N", "N", "N", "Ti", "Ti", "Ti", "Ti", "Ti", "Ti", "Ti", "Ti", "Ti", "Ti", "Ti", "Ti", "Ti", "Ti", "Ti", "N", "N", "N", "N", "N", "N", "N", "N", "N", "N", "N", "N", "N", "N", "N", "Ti", "Ti", "Ti", "Ti", "Ti", "Ti", "Ti", "Ti", "Ti", "Ti", "Ti", "Ti", "Ti", "Ti", "Ti", "N", "N", "N", "N", "N", "N", "N", "N", "N", "N", "N", "N", "N", "N", "N", "Ti", "Ti", "Ti", "Ti", "Ti", "Ti", "Ti", "Ti", "Ti", "Ti", "Ti", "Ti", "Ti", "Ti", "Ti", "N", "N", "N", "N", "N", "N", "N", "N", "N", "N", "N", "N", "N", "N", "N"], "positions_A": [[-13.557, 2.473, 19.736], [-13.552, 4.613, 21.153], [-11.796, 3.526, 18.189], [-9.886, 2.507, 19.618], [-9.895, 4.615, 21.07], [-8.099, 3.603, 18.091], [-11.756, 5.692, 19.679], [-11.718, 7.856, 21.051], [-9.988, 6.736, 18.124], [-13.55, 8.908, 19.615], [-13.526, 11.019, 21.038], [-11.662, 9.984, 18.086], [-8.091, 5.691, 19.617], [-8.08, 7.787, 21.073], [-6.238, 6.743, 18.127], [-9.865, 8.883, 19.604], [-9.848, 10.987, 21.058], [-7.948, 9.908, 18.167], [-11.664, 12.061, 19.619], [-11.67, 14.149, 21.086], [-9.768, 13.106, 18.118], [-4.363, 5.689, 19.641], [-4.363, 7.755, 21.136], [-2.489, 6.744, 18.132], [-6.192, 8.847, 19.721], [-6.198, 10.984, 21.143], [-4.35, 9.866, 18.258], [-7.989, 12.063, 19.662], [-8.025, 14.216, 21.049], [-6.125, 13.133, 18.214], [-4.354, 12.063, 19.733], [-4.359, 14.26, 21.074], [-2.572, 13.136, 18.229], [-6.201, 15.277, 19.609], [-6.23, 17.386, 21.037], [-4.361, 16.386, 18.088], [0.076, 0.006, 15.422], [-0.04, 4.217, 15.429], [-2.208, 2.096, 15.382], [-4.425, -0.008, 15.389], [-6.667, -2.119, 15.391], [-8.808, -4.227, 15.391], [-0.021, 8.52, 15.393], [-2.227, 6.386, 15.446], [-4.412, 4.214, 15.438], [-6.621, 2.101, 15.383], [-8.899, 0.009, 15.427], [-2.171, 10.628, 15.385], [-4.411, 8.542, 15.398], [-6.595, 6.387, 15.445], [-8.781, 4.219, 15.425], [-6.594, 4.242, 15.439], [-6.616, 8.515, 15.441], [-8.781, 6.367, 15.431], [0.036, 10.637, 15.427], [-2.211, 8.519, 15.444], [-4.41, 6.377, 15.443], [-6.652, -0.017, 15.413], [-8.867, -2.108, 15.428], [0.008, 2.107, 15.433], [-2.184, -0.018, 15.411], [-4.417, -2.092, 15.422], [-8.836, 2.113, 15.432], [-0.044, 6.369, 15.434], [-2.228, 4.239, 15.44], [-4.415, 2.087, 15.44], [-8.828, 6.371, 13.371], [-8.828, -2.124, 13.371], [0.0, 2.124, 13.371], [-2.207, 0.0, 13.371], [-4.414, -2.124, 13.371], [-6.621, 8.494, 13.371], [-8.828, 2.124, 13.371], [0.0, 6.371, 13.371], [-2.207, 4.247, 13.371], [-4.414, 2.124, 13.371], [-6.621, 0.0, 13.371], [-11.034, 4.247, 13.371], [-2.207, 8.494, 13.371], [-4.414, 6.371, 13.371], [-6.621, 4.247, 13.371], [-4.414, 4.247, 13.39], [-4.414, 8.494, 13.39], [-6.621, 6.371, 13.39], [-8.828, 4.247, 13.39], [-11.034, 2.124, 13.39], [-2.207, 6.371, 13.39], [-4.414, 0.0, 13.39], [-6.621, -2.124, 13.39], [-8.828, -4.247, 13.39], [-11.034, -6.371, 13.39], [-2.207, 10.618, 13.39], [-6.621, 2.124, 13.39], [-8.828, 0.0, 13.39], [-11.034, -2.124, 13.39], [-2.207, 2.124, 13.39], [-6.621, 6.371, 11.271], [-6.621, -2.124, 11.271], [-8.828, -4.247, 11.271], [-11.034, -6.371, 11.271], [-2.207, 10.618, 11.271], [-4.414, 8.494, 11.271], [-6.621, 2.124, 11.271], [-8.828, 0.0, 11.271], [-11.034, -2.124, 11.271], [-2.207, 2.124, 11.271], [-4.414, 0.0, 11.271], [-8.828, 4.247, 11.271], [0.0, 8.494, 11.271], [-2.207, 6.371, 11.271], [-4.414, 4.247, 11.271], [-2.207, 4.247, 11.279], [-2.207, 8.494, 11.279], [-4.414, 6.371, 11.279], [-6.621, 4.247, 11.279], [-8.828, 2.124, 11.279], [-11.034, 0.0, 11.279], [-2.207, 0.0, 11.279], [-4.414, -2.124, 11.279], [-6.621, 8.494, 11.279], [-8.828, 6.371, 11.279], [0.0, 10.618, 11.279], [-4.414, 2.124, 11.279], [-6.621, 0.0, 11.279], [-8.828, -2.124, 11.279], [0.0, 2.124, 11.279], [-4.414, 6.371, 9.195], [-4.414, -2.124, 9.195], [-6.621, 8.494, 9.195], [-8.828, 6.371, 9.195], [0.0, 10.618, 9.195], [-2.207, 8.494, 9.195], [-4.414, 2.124, 9.195], [-6.621, 0.0, 9.195], [-8.828, -2.124, 9.195], [0.0, 2.124, 9.195], [-2.207, 0.0, 9.195], [-6.621, 4.247, 9.195], [-8.828, 2.124, 9.195], [0.0, 6.371, 9.195], [-2.207, 4.247, 9.195], [0.0, 4.247, 9.176], [0.0, 8.494, 9.176], [-2.207, 6.371, 9.176], [-4.414, 4.247, 9.176], [-6.621, 2.124, 9.176], [-8.828, 0.0, 9.176], [0.0, 0.0, 9.176], [-2.207, 10.618, 9.176], [-4.414, 8.494, 9.176], [-6.621, 6.371, 9.176], [-8.828, 4.247, 9.176], [-2.207, 2.124, 9.176], [-4.414, 0.0, 9.176], [-6.621, -2.124, 9.176], [-8.828, -4.247, 9.176], [-2.207, 6.371, 7.206], [-2.207, 10.618, 7.206], [-4.414, 8.494, 7.206], [-6.621, 6.371, 7.206], [-8.828, 4.247, 7.206], [0.0, 8.494, 7.206], [-2.207, 2.124, 7.206], [-4.414, 0.0, 7.206], [-6.621, -2.124, 7.206], [-8.828, -4.247, 7.206], [0.0, 0.0, 7.206], [-4.414, 4.247, 7.206], [-6.621, 2.124, 7.206], [-8.828, 0.0, 7.206], [0.0, 4.247, 7.206], [-8.828, -2.124, 7.051], [-8.828, 2.124, 7.051], [0.0, 6.371, 7.051], [-2.207, 4.247, 7.051], [-4.414, 2.124, 7.051], [-6.621, 0.0, 7.051], [-8.828, 6.371, 7.051], [0.0, 10.618, 7.051], [-2.207, 8.494, 7.051], [-4.414, 6.371, 7.051], [-6.621, 4.247, 7.051], [0.0, 2.124, 7.051], [-2.207, 0.0, 7.051], [-4.414, -2.124, 7.051], [-6.621, 8.494, 7.051]]}}, {"contact_thickness": "6 planes", "contact_strains": [0.0447, 0.0053], "area_A2": 140.59, "weight": 0.5, "values": {"electron_barrier_eV": 0.284, "hole_barrier_eV": 1.702, "work_function_of_slab_underside_eV": 2.92, "vacuum_level_change_on_adding_sheet_eV": 2.314, "rigid_work_of_separation_J_per_m2": 1.037, "spacing_between_outer_planes_A": 2.752}, "largest_force_eV_per_A": 0.025, "structure_from_learned_potential": {"cell_A": [[-0.0, 12.741, 0.0], [-11.034, -6.371, 0.0], [0.0, 0.0, 30.393]], "symbols": ["Zr", "S", "S", "Zr", "S", "S", "Zr", "S", "S", "Zr", "S", "S", "Zr", "S", "S", "Zr", "S", "S", "Zr", "S", "S", "Zr", "S", "S", "Zr", "S", "S", "Zr", "S", "S", "Zr", "S", "S", "Zr", "S", "S", "Ti", "Ti", "Ti", "Ti", "Ti", "Ti", "Ti", "Ti", "Ti", "Ti", "Ti", "Ti", "Ti", "Ti", "Ti", "N", "N", "N", "N", "N", "N", "N", "N", "N", "N", "N", "N", "N", "N", "N", "Ti", "Ti", "Ti", "Ti", "Ti", "Ti", "Ti", "Ti", "Ti", "Ti", "Ti", "Ti", "Ti", "Ti", "Ti", "N", "N", "N", "N", "N", "N", "N", "N", "N", "N", "N", "N", "N", "N", "N", "Ti", "Ti", "Ti", "Ti", "Ti", "Ti", "Ti", "Ti", "Ti", "Ti", "Ti", "Ti", "Ti", "Ti", "Ti", "N", "N", "N", "N", "N", "N", "N", "N", "N", "N", "N", "N", "N", "N", "N", "Ti", "Ti", "Ti", "Ti", "Ti", "Ti", "Ti", "Ti", "Ti", "Ti", "Ti", "Ti", "Ti", "Ti", "Ti", "N", "N", "N", "N", "N", "N", "N", "N", "N", "N", "N", "N", "N", "N", "N", "Ti", "Ti", "Ti", "Ti", "Ti", "Ti", "Ti", "Ti", "Ti", "Ti", "Ti", "Ti", "Ti", "Ti", "Ti", "N", "N", "N", "N", "N", "N", "N", "N", "N", "N", "N", "N", "N", "N", "N", "Ti", "Ti", "Ti", "Ti", "Ti", "Ti", "Ti", "Ti", "Ti", "Ti", "Ti", "Ti", "Ti", "Ti", "Ti", "N", "N", "N", "N", "N", "N", "N", "N", "N", "N", "N", "N", "N", "N", "N"], "positions_A": [[-15.113, 4.582, 21.935], [-15.113, 6.698, 23.393], [-13.279, 5.644, 20.492], [-11.438, 4.583, 21.93], [-11.436, 6.7, 23.386], [-9.646, 5.658, 20.448], [-13.277, 7.804, 22.004], [-13.276, 9.995, 23.331], [-11.489, 8.852, 20.477], [-15.116, 11.008, 21.868], [-15.12, 13.132, 23.259], [-13.271, 12.078, 20.325], [-9.637, 7.796, 21.943], [-9.616, 9.951, 23.324], [-7.86, 8.85, 20.393], [-11.433, 11.006, 21.87], [-11.433, 13.13, 23.266], [-9.54, 12.06, 20.364], [-13.272, 14.161, 21.816], [-13.274, 16.22, 23.319], [-11.38, 15.215, 20.341], [-5.96, 7.788, 21.846], [-5.941, 9.877, 23.314], [-4.125, 8.846, 20.338], [-7.754, 10.979, 21.897], [-7.758, 13.097, 23.33], [-5.873, 12.03, 20.459], [-9.553, 14.161, 21.859], [-9.575, 16.257, 23.316], [-7.656, 15.218, 20.405], [-5.882, 14.169, 21.96], [-5.902, 16.333, 23.326], [-4.037, 15.221, 20.484], [-7.762, 17.352, 21.892], [-7.76, 19.472, 23.317], [-5.973, 18.431, 20.354], [0.025, 0.005, 17.447], [0.007, 4.227, 17.441], [-2.204, 2.121, 17.441], [-4.433, 0.006, 17.446], [-6.609, -2.112, 17.448], [-8.773, -4.242, 17.468], [-0.031, 8.512, 17.5], [-2.209, 6.338, 17.491], [-4.42, 4.226, 17.441], [-6.672, 2.127, 17.465], [-8.869, -0.019, 17.473], [-2.207, 10.646, 17.452], [-4.387, 8.513, 17.501], [-6.579, 6.35, 17.476], [-8.838, 4.256, 17.447], [-6.624, 4.234, 17.531], [-6.587, 8.496, 17.536], [-8.8, 6.381, 17.531], [-0.002, 10.638, 17.539], [-2.206, 8.501, 17.546], [-4.396, 6.364, 17.542], [-6.644, 0.012, 17.528], [-8.822, -2.133, 17.531], [0.019, 2.116, 17.516], [-2.205, 0.024, 17.518], [-4.409, -2.101, 17.54], [-8.858, 2.124, 17.534], [-0.016, 6.365, 17.541], [-2.206, 4.216, 17.53], [-4.427, 2.115, 17.514], [-8.828, 6.371, 15.441], [-8.828, -2.124, 15.441], [0.0, 2.124, 15.441], [-2.207, 0.0, 15.441], [-4.414, -2.124, 15.441], [-6.621, 8.494, 15.441], [-8.828, 2.124, 15.441], [0.0, 6.371, 15.441], [-2.207, 4.247, 15.441], [-4.414, 2.124, 15.441], [-6.621, 0.0, 15.441], [-11.034, 4.247, 15.441], [-2.207, 8.494, 15.441], [-4.414, 6.371, 15.441], [-6.621, 4.247, 15.441], [-4.414, 4.247, 15.459], [-4.414, 8.494, 15.459], [-6.621, 6.371, 15.459], [-8.828, 4.247, 15.459], [-11.034, 2.124, 15.459], [-2.207, 6.371, 15.459], [-4.414, 0.0, 15.459], [-6.621, -2.124, 15.459], [-8.828, -4.247, 15.459], [-11.034, -6.371, 15.459], [-2.207, 10.618, 15.459], [-6.621, 2.124, 15.459], [-8.828, 0.0, 15.459], [-11.034, -2.124, 15.459], [-2.207, 2.124, 15.459], [-6.621, 6.371, 13.363], [-6.621, -2.124, 13.363], [-8.828, -4.247, 13.363], [-11.034, -6.371, 13.363], [-2.207, 10.618, 13.363], [-4.414, 8.494, 13.363], [-6.621, 2.124, 13.363], [-8.828, 0.0, 13.363], [-11.034, -2.124, 13.363], [-2.207, 2.124, 13.363], [-4.414, 0.0, 13.363], [-8.828, 4.247, 13.363], [0.0, 8.494, 13.363], [-2.207, 6.371, 13.363], [-4.414, 4.247, 13.363], [-2.207, 4.247, 13.323], [-2.207, 8.494, 13.323], [-4.414, 6.371, 13.323], [-6.621, 4.247, 13.323], [-8.828, 2.124, 13.323], [-11.034, 0.0, 13.323], [-2.207, 0.0, 13.323], [-4.414, -2.124, 13.323], [-6.621, 8.494, 13.323], [-8.828, 6.371, 13.323], [0.0, 10.618, 13.323], [-4.414, 2.124, 13.323], [-6.621, 0.0, 13.323], [-8.828, -2.124, 13.323], [0.0, 2.124, 13.323], [-4.414, 6.371, 11.218], [-4.414, -2.124, 11.218], [-6.621, 8.494, 11.218], [-8.828, 6.371, 11.218], [0.0, 10.618, 11.218], [-2.207, 8.494, 11.218], [-4.414, 2.124, 11.218], [-6.621, 0.0, 11.218], [-8.828, -2.124, 11.218], [0.0, 2.124, 11.218], [-2.207, 0.0, 11.218], [-6.621, 4.247, 11.218], [-8.828, 2.124, 11.218], [0.0, 6.371, 11.218], [-2.207, 4.247, 11.218], [0.0, 4.247, 11.252], [0.0, 8.494, 11.252], [-2.207, 6.371, 11.252], [-4.414, 4.247, 11.252], [-6.621, 2.124, 11.252], [-8.828, 0.0, 11.252], [0.0, 0.0, 11.252], [-2.207, 10.618, 11.252], [-4.414, 8.494, 11.252], [-6.621, 6.371, 11.252], [-8.828, 4.247, 11.252], [-2.207, 2.124, 11.252], [-4.414, 0.0, 11.252], [-6.621, -2.124, 11.252], [-8.828, -4.247, 11.252], [-2.207, 6.371, 9.144], [-2.207, 10.618, 9.144], [-4.414, 8.494, 9.144], [-6.621, 6.371, 9.144], [-8.828, 4.247, 9.144], [0.0, 8.494, 9.144], [-2.207, 2.124, 9.144], [-4.414, 0.0, 9.144], [-6.621, -2.124, 9.144], [-8.828, -4.247, 9.144], [0.0, 0.0, 9.144], [-4.414, 4.247, 9.144], [-6.621, 2.124, 9.144], [-8.828, 0.0, 9.144], [0.0, 4.247, 9.144], [-8.828, -2.124, 9.126], [-8.828, 2.124, 9.126], [0.0, 6.371, 9.126], [-2.207, 4.247, 9.126], [-4.414, 2.124, 9.126], [-6.621, 0.0, 9.126], [-8.828, 6.371, 9.126], [0.0, 10.618, 9.126], [-2.207, 8.494, 9.126], [-4.414, 6.371, 9.126], [-6.621, 4.247, 9.126], [0.0, 2.124, 9.126], [-2.207, 0.0, 9.126], [-4.414, -2.124, 9.126], [-6.621, 8.494, 9.126], [0.0, 6.371, 7.162], [0.0, 10.618, 7.162], [-2.207, 8.494, 7.162], [-4.414, 6.371, 7.162], [-6.621, 4.247, 7.162], [-8.828, 2.124, 7.162], [0.0, 2.124, 7.162], [-2.207, 0.0, 7.162], [-4.414, -2.124, 7.162], [-6.621, 8.494, 7.162], [-8.828, 6.371, 7.162], [-2.207, 4.247, 7.162], [-4.414, 2.124, 7.162], [-6.621, 0.0, 7.162], [-8.828, -2.124, 7.162], [-6.621, -2.124, 7.0], [-6.621, 2.124, 7.0], [-8.828, 0.0, 7.0], [0.0, 4.247, 7.0], [-2.207, 2.124, 7.0], [-4.414, 0.0, 7.0], [-6.621, 6.371, 7.0], [-8.828, 4.247, 7.0], [0.0, 8.494, 7.0], [-2.207, 6.371, 7.0], [-4.414, 4.247, 7.0], [-8.828, -4.247, 7.0], [0.0, 0.0, 7.0], [-2.207, 10.618, 7.0], [-4.414, 8.494, 7.0]]}, "structure_after_dft": {"cell_A": [[-0.0, 12.741, 0.0], [-11.034, -6.371, 0.0], [0.0, 0.0, 30.393]], "symbols": ["Zr", "S", "S", "Zr", "S", "S", "Zr", "S", "S", "Zr", "S", "S", "Zr", "S", "S", "Zr", "S", "S", "Zr", "S", "S", "Zr", "S", "S", "Zr", "S", "S", "Zr", "S", "S", "Zr", "S", "S", "Zr", "S", "S", "Ti", "Ti", "Ti", "Ti", "Ti", "Ti", "Ti", "Ti", "Ti", "Ti", "Ti", "Ti", "Ti", "Ti", "Ti", "N", "N", "N", "N", "N", "N", "N", "N", "N", "N", "N", "N", "N", "N", "N", "Ti", "Ti", "Ti", "Ti", "Ti", "Ti", "Ti", "Ti", "Ti", "Ti", "Ti", "Ti", "Ti", "Ti", "Ti", "N", "N", "N", "N", "N", "N", "N", "N", "N", "N", "N", "N", "N", "N", "N", "Ti", "Ti", "Ti", "Ti", "Ti", "Ti", "Ti", "Ti", "Ti", "Ti", "Ti", "Ti", "Ti", "Ti", "Ti", "N", "N", "N", "N", "N", "N", "N", "N", "N", "N", "N", "N", "N", "N", "N", "Ti", "Ti", "Ti", "Ti", "Ti", "Ti", "Ti", "Ti", "Ti", "Ti", "Ti", "Ti", "Ti", "Ti", "Ti", "N", "N", "N", "N", "N", "N", "N", "N", "N", "N", "N", "N", "N", "N", "N", "Ti", "Ti", "Ti", "Ti", "Ti", "Ti", "Ti", "Ti", "Ti", "Ti", "Ti", "Ti", "Ti", "Ti", "Ti", "N", "N", "N", "N", "N", "N", "N", "N", "N", "N", "N", "N", "N", "N", "N", "Ti", "Ti", "Ti", "Ti", "Ti", "Ti", "Ti", "Ti", "Ti", "Ti", "Ti", "Ti", "Ti", "Ti", "Ti", "N", "N", "N", "N", "N", "N", "N", "N", "N", "N", "N", "N", "N", "N", "N"], "positions_A": [[-15.107, 4.575, 21.815], [-15.11, 6.709, 23.246], [-13.274, 5.606, 20.346], [-11.434, 4.577, 21.808], [-11.431, 6.709, 23.242], [-9.668, 5.643, 20.271], [-13.272, 7.798, 21.836], [-13.27, 9.991, 23.17], [-11.496, 8.858, 20.314], [-15.111, 11.01, 21.703], [-15.134, 13.122, 23.126], [-13.268, 12.113, 20.175], [-9.637, 7.794, 21.773], [-9.604, 9.951, 23.15], [-7.865, 8.841, 20.215], [-11.429, 11.009, 21.701], [-11.404, 13.12, 23.126], [-9.533, 12.08, 20.183], [-13.268, 14.162, 21.724], [-13.268, 16.228, 23.217], [-11.388, 15.217, 20.212], [-5.965, 7.792, 21.713], [-5.954, 9.884, 23.174], [-4.112, 8.847, 20.213], [-7.748, 10.979, 21.715], [-7.736, 13.089, 23.167], [-5.841, 12.009, 20.28], [-9.539, 14.163, 21.712], [-9.552, 16.259, 23.169], [-7.638, 15.212, 20.22], [-5.872, 14.165, 21.781], [-5.905, 16.327, 23.152], [-4.019, 15.23, 20.322], [-7.758, 17.353, 21.709], [-7.773, 19.462, 23.161], [-5.969, 18.456, 20.18], [0.038, 0.007, 17.459], [0.002, 4.224, 17.454], [-2.202, 2.117, 17.458], [-4.447, 0.01, 17.456], [-6.602, -2.101, 17.463], [-8.758, -4.239, 17.494], [-0.026, 8.509, 17.515], [-2.208, 6.339, 17.505], [-4.416, 4.221, 17.453], [-6.692, 2.13, 17.491], [-8.871, -0.025, 17.494], [-2.208, 10.661, 17.47], [-4.39, 8.51, 17.516], [-6.58, 6.345, 17.496], [-8.846, 4.266, 17.462], [-6.629, 4.232, 17.506], [-6.579, 8.493, 17.508], [-8.792, 6.386, 17.502], [-0.005, 10.639, 17.515], [-2.209, 8.5, 17.518], [-4.393, 6.363, 17.514], [-6.655, 0.017, 17.502], [-8.819, -2.136, 17.506], [0.027, 2.11, 17.488], [-2.206, 0.03, 17.496], [-4.409, -2.1, 17.516], [-8.871, 2.121, 17.506], [-0.024, 6.364, 17.514], [-2.206, 4.21, 17.511], [-4.437, 2.11, 17.487], [-8.828, 6.371, 15.442], [-8.828, -2.124, 15.442], [0.0, 2.124, 15.442], [-2.207, 0.0, 15.442], [-4.414, -2.124, 15.442], [-6.621, 8.494, 15.442], [-8.828, 2.124, 15.442], [0.0, 6.371, 15.442], [-2.207, 4.247, 15.442], [-4.414, 2.124, 15.442], [-6.621, 0.0, 15.442], [-11.034, 4.247, 15.442], [-2.207, 8.494, 15.442], [-4.414, 6.371, 15.442], [-6.621, 4.247, 15.442], [-4.414, 4.247, 15.479], [-4.414, 8.494, 15.479], [-6.621, 6.371, 15.479], [-8.828, 4.247, 15.479], [-11.034, 2.124, 15.479], [-2.207, 6.371, 15.479], [-4.414, 0.0, 15.479], [-6.621, -2.124, 15.479], [-8.828, -4.247, 15.479], [-11.034, -6.371, 15.479], [-2.207, 10.618, 15.479], [-6.621, 2.124, 15.479], [-8.828, 0.0, 15.479], [-11.034, -2.124, 15.479], [-2.207, 2.124, 15.479], [-6.621, 6.371, 13.373], [-6.621, -2.124, 13.373], [-8.828, -4.247, 13.373], [-11.034, -6.371, 13.373], [-2.207, 10.618, 13.373], [-4.414, 8.494, 13.373], [-6.621, 2.124, 13.373], [-8.828, 0.0, 13.373], [-11.034, -2.124, 13.373], [-2.207, 2.124, 13.373], [-4.414, 0.0, 13.373], [-8.828, 4.247, 13.373], [0.0, 8.494, 13.373], [-2.207, 6.371, 13.373], [-4.414, 4.247, 13.373], [-2.207, 4.247, 13.34], [-2.207, 8.494, 13.34], [-4.414, 6.371, 13.34], [-6.621, 4.247, 13.34], [-8.828, 2.124, 13.34], [-11.034, 0.0, 13.34], [-2.207, 0.0, 13.34], [-4.414, -2.124, 13.34], [-6.621, 8.494, 13.34], [-8.828, 6.371, 13.34], [0.0, 10.618, 13.34], [-4.414, 2.124, 13.34], [-6.621, 0.0, 13.34], [-8.828, -2.124, 13.34], [0.0, 2.124, 13.34], [-4.414, 6.371, 11.25], [-4.414, -2.124, 11.25], [-6.621, 8.494, 11.25], [-8.828, 6.371, 11.25], [0.0, 10.618, 11.25], [-2.207, 8.494, 11.25], [-4.414, 2.124, 11.25], [-6.621, 0.0, 11.25], [-8.828, -2.124, 11.25], [0.0, 2.124, 11.25], [-2.207, 0.0, 11.25], [-6.621, 4.247, 11.25], [-8.828, 2.124, 11.25], [0.0, 6.371, 11.25], [-2.207, 4.247, 11.25], [0.0, 4.247, 11.287], [0.0, 8.494, 11.287], [-2.207, 6.371, 11.287], [-4.414, 4.247, 11.287], [-6.621, 2.124, 11.287], [-8.828, 0.0, 11.287], [0.0, 0.0, 11.287], [-2.207, 10.618, 11.287], [-4.414, 8.494, 11.287], [-6.621, 6.371, 11.287], [-8.828, 4.247, 11.287], [-2.207, 2.124, 11.287], [-4.414, 0.0, 11.287], [-6.621, -2.124, 11.287], [-8.828, -4.247, 11.287], [-2.207, 6.371, 9.194], [-2.207, 10.618, 9.194], [-4.414, 8.494, 9.194], [-6.621, 6.371, 9.194], [-8.828, 4.247, 9.194], [0.0, 8.494, 9.194], [-2.207, 2.124, 9.194], [-4.414, 0.0, 9.194], [-6.621, -2.124, 9.194], [-8.828, -4.247, 9.194], [0.0, 0.0, 9.194], [-4.414, 4.247, 9.194], [-6.621, 2.124, 9.194], [-8.828, 0.0, 9.194], [0.0, 4.247, 9.194], [-8.828, -2.124, 9.161], [-8.828, 2.124, 9.161], [0.0, 6.371, 9.161], [-2.207, 4.247, 9.161], [-4.414, 2.124, 9.161], [-6.621, 0.0, 9.161], [-8.828, 6.371, 9.161], [0.0, 10.618, 9.161], [-2.207, 8.494, 9.161], [-4.414, 6.371, 9.161], [-6.621, 4.247, 9.161], [0.0, 2.124, 9.161], [-2.207, 0.0, 9.161], [-4.414, -2.124, 9.161], [-6.621, 8.494, 9.161], [0.0, 6.371, 7.204], [0.0, 10.618, 7.204], [-2.207, 8.494, 7.204], [-4.414, 6.371, 7.204], [-6.621, 4.247, 7.204], [-8.828, 2.124, 7.204], [0.0, 2.124, 7.204], [-2.207, 0.0, 7.204], [-4.414, -2.124, 7.204], [-6.621, 8.494, 7.204], [-8.828, 6.371, 7.204], [-2.207, 4.247, 7.204], [-4.414, 2.124, 7.204], [-6.621, 0.0, 7.204], [-8.828, -2.124, 7.204], [-6.621, -2.124, 7.048], [-6.621, 2.124, 7.048], [-8.828, 0.0, 7.048], [0.0, 4.247, 7.048], [-2.207, 2.124, 7.048], [-4.414, 0.0, 7.048], [-6.621, 6.371, 7.048], [-8.828, 4.247, 7.048], [0.0, 8.494, 7.048], [-2.207, 6.371, 7.048], [-4.414, 4.247, 7.048], [-8.828, -4.247, 7.048], [0.0, 0.0, 7.048], [-2.207, 10.618, 7.048], [-4.414, 8.494, 7.048]]}}], "notes_on_the_results": {"notes": ["in the slab's own method the sheet's conduction edge lies at +0.10 eV from the Fermi level, so with 0.1 eV of smearing electrons enter that band and hold the Fermi level there; the electron barrier uses HSE06's edge with its spin–orbit shift, which lies at +0.19 eV from that one", "the sheet is chemically bound, by over 1 J/m², so mixed states may lie in its gap, and the barriers only say where the free sheet's edges would lie"]}, "run_times": ["starting structure from the learned potential PET-MAD, 2 runs (186 to 216 atoms): 69 to 71 s each on 16 vCPUs (Intel Xeon).", "r²SCAN+rVV10 relaxation in our DFT code, 2 runs (186 to 216 atoms): 406 to 454 s each on 60 vCPUs (AMD EPYC).", "r²SCAN+rVV10 single point in our DFT code, 2 runs (186 to 216 atoms): 210 to 320 s each on 60 vCPUs (AMD EPYC).", "r²SCAN+rVV10 single points on the whole and its two parts in our DFT code, 2 runs (186 to 216 atoms): 263 to 497 s each on 60 vCPUs (AMD EPYC)."]}